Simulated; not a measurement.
{"formula": "La4CuGe3", "space_group": "Pmm2", "property": "electric field gradients and quadrupole couplings", "method": {"name": "r²SCAN", "program": "dft", "known_error": "In our tests on 74 crystals, none a known magnet or with a U, 83 quadrupole couplings lay typically 10% from the measured ones, but small ones can be far off, and in four salts with nearly degenerate d orbitals Fe's Mössbauer splittings were mostly 1.6 to 3 times too large."}, "notes": ["The gradients are for atoms at rest. Vzz is the tensor's principal value of largest size. A coupling is the size of eQVzz/h, for the isotope's tabulated quadrupole moment Q (Stone, IAEA, INDC(NDS)-0833, 2021). A site's number counts its element's sites in the structure's order.", "The gradients are those of the magnetic state, whose order, uneven filling of the orbitals or slight distortion can give a site a gradient or an asymmetry that the structure's symmetry forbids. Where it makes a site's atoms differ, the largest is given. An NQR line leaves out the hyperfine field of that order, which would split it.", "The remaining notes are on the crystal's structure and ground state.", "r²SCAN can give a metal moments that are too large, or that the real one lacks, and can choose the wrong order."], "values": {"sites": {"La1": {"Vzz_1e21_V_per_m2": 3.12, "asymmetry": 0.69, "isotope": "139La", "quadrupole_coupling_size_MHz": 15.5, "highest_NQR_line_MHz": 3.16}, "La2": {"Vzz_1e21_V_per_m2": 11.4, "asymmetry": 0.11, "isotope": "139La", "quadrupole_coupling_size_MHz": 56.7, "highest_NQR_line_MHz": 12.1}, "La3": {"Vzz_1e21_V_per_m2": -0.69, "asymmetry": 0.49, "isotope": "139La", "quadrupole_coupling_size_MHz": 3.42, "highest_NQR_line_MHz": 0.714}, "La4": {"Vzz_1e21_V_per_m2": 3.14, "asymmetry": 0.3, "isotope": "139La", "quadrupole_coupling_size_MHz": 15.6, "highest_NQR_line_MHz": 3.32}, "Cu": {"Vzz_1e21_V_per_m2": 6.09, "asymmetry": 0.38, "Vzz_axis": "along b", "isotope": "63Cu", "quadrupole_coupling_size_MHz": 32.4, "highest_NQR_line_MHz": 16.6}, "Ge1": {"Vzz_1e21_V_per_m2": -11.5, "asymmetry": 0.46, "isotope": "73Ge", "quadrupole_coupling_size_MHz": 54.6, "highest_NQR_line_MHz": 8.94}, "Ge2": {"Vzz_1e21_V_per_m2": -3.18, "asymmetry": 0.01, "isotope": "73Ge", "quadrupole_coupling_size_MHz": 15.1, "highest_NQR_line_MHz": 2.51}, "Ge3": {"Vzz_1e21_V_per_m2": -11.8, "asymmetry": 0.43, "isotope": "73Ge", "quadrupole_coupling_size_MHz": 55.8, "highest_NQR_line_MHz": 9.15}}}, "structure": {"cell": {"a": 4.2, "b": 4.465, "c": 11.462}, "sites": [["La", "1a", 0, 0, 0], ["La", "1b", 0, 0.5, 0.4975], ["La", "1c", 0.5, 0, 0.7168], ["La", "1d", 0.5, 0.5, 0.2191], ["Cu", "1a", 0, 0, 0.3037], ["Ge", "1b", 0, 0.5, 0.7839], ["Ge", "1c", 0.5, 0, 0.4283], ["Ge", "1d", 0.5, 0.5, 0.9318]], "relaxed_in": "r²SCAN", "starting_structure": "a calculated one from the Alexandria database"}, "ground_state": {"method": "r²SCAN", "program": "dft", "energy_above_hull_meV_per_atom": 121, "magnetic_order": "ferrimagnetic", "kind_of_order_is_decided_in_this_method": false}, "notes_on_the_results": {"notes": ["By Löwdin's projections, Cu's d orbitals hold 9.69 electrons, and dxy + dx²−y² − (dxz + dyz)/2 − dz² is 0.00, with z along the axis of Vzz. These counts move charge from anions to cations, so they compare only between sites with like neighbours, and to about 0.03 electron. A positive imbalance makes Vzz more positive, but uneven p orbitals, which aren't counted, often outweigh it.", "At La1, La2, La3, La4, Ge1, Ge2 and Ge3, a coarser mesh of k-points may change the gradient by up to a quarter, or by 0.04 × 10²¹ V/m² where it is small."]}, "run_times": {"this_property": ["r²SCAN single point with electric field gradients, 2 runs (8 atoms, spin-polarised): 1.9 min (880 k-points) and 3.3 min (1,820 k-points) on 16 vCPUs (AMD EPYC).", "r²SCAN single point (8 atoms, 504 k-points, spin-polarised): 96 s on 16 vCPUs (AMD EPYC).", "Together these used 1.8 vCPU-hours."]}}